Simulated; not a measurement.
{"formula": "GaV2O6", "space_group": "Cm", "property": "orbital make-up of the electronic states", "method": {"name": "r²SCAN+U (U = 1 eV on V), with Löwdin's projections of the states", "program": "our DFT code", "known_error": "In our tests on eleven compounds of Cr to Ni, VASP's U, which acts on other orbitals than our DFT code's, gave the d states 1 to 9 points more of the valence edge, in one made the lowest empty state another band's, and moved the d states' centre up by up to 0.4 eV and the anion's p down by up to 0.6 in the five where those were compared, while another choice of orbitals often changes a share by 10 to 60% of itself."}, "notes": ["Our DFT code projects the states on free atoms' orbitals, made orthogonal by Löwdin's method, and our own script averages over energy, so counts and shares are approximate.", "A shell's centre is the mean energy of the middle 80% of its filled states, over all its element's atoms, and its marks are the means around their 10% and 90% points. Its count includes its share of the bonds, so a formally empty shell has one too.", "What a shell has below the lowest energy that is counted, as in the 2s bands of N, O and F, is left out, so its count can be short.", "Energies are from the valence-band top, and states are counted down to −12 eV, or −17 for Ga 4s. A shell may have gaps between its marks, so its centre is a mean and needn't be a level. Weight in a distant band can pull a mark far out, and the centre too.", "The U lowers the filled states of the shell that it acts on and raises the empty ones, so these figures depend on its size.", "The shares of the highest filled and the lowest empty state are means over any states that are degenerate with them. Those within 0.3 eV can differ, since a flatter band nearby can outweigh that state.", "The rest of the states lies in shells that aren't named, such as most elements' outer s, or in no orbital, as between the atoms. Most metals' empty p shells aren't projected on, so their neighbours' counts and shares take in part of that weight.", "The remaining notes are on the crystal's structure and ground state.", "r²SCAN+U can choose the wrong magnetic order, or give one to a crystal that really has none.", "A U can give moments to a compound with one d electron that really has none, as it does the metal SrVO₃, and VO₂, whose ions really pair."], "caution": "The crystal's structure or ground state is in some doubt; see the notes after the results.", "values": {"filled_shells": {"Ga 4s": {"electrons_per_atom": 0.5, "centre_eV": -7.69, "lower_mark_eV": -8.3, "upper_mark_eV": -5.1}, "Ga 4p": {"electrons_per_atom": 0.7, "centre_eV": -5.68, "lower_mark_eV": -6.7, "upper_mark_eV": -3.7}, "V 3d": {"electrons_per_atom": 2.9, "centre_eV": -4.82, "lower_mark_eV": -6.9, "upper_mark_eV": -1.0}, "O 2p": {"electrons_per_atom": 4.8, "centre_eV": -4.43, "lower_mark_eV": -6.8, "upper_mark_eV": -2.6}}, "shares_within_0.3_eV_of_the_valence_band_top_percent": {"V 3d": 74, "O 2p": 22, "Ga 4s": 2, "the rest": 2}, "shares_within_0.3_eV_of_the_conduction_band_bottom_percent": {"V 3d": 77, "O 2p": 17, "Ga 4p": 2, "Ga 4s": 1, "the rest": 4}, "shares_of_the_highest_filled_state_percent": {"V 3d": 74, "O 2p": 22, "Ga 4s": 1, "the rest": 2}, "shares_of_the_lowest_empty_state_percent": {"V 3d": 79, "O 2p": 13, "Ga 4p": 2, "Ga 4s": 2, "the rest": 4}, "other_spins_edge_below_the_valence_band_top_eV": 1.99, "other_spins_edge_above_the_conduction_band_bottom_eV": 0.1, "top_and_bottom_have_opposite_spins": false}, "structure": {"cell": {"a": 9.725, "b": 3.319, "c": 6.968, "beta": 95.01}, "sites": [["Ga", "2a", 0, 0, 0], ["V", "2a", 0.2427, 0, 0.6736], ["V", "2a", 0.7269, 0, 0.294], ["O", "2a", 0.091, 0, 0.765], ["O", "2a", 0.1722, 0, 0.3825], ["O", "2a", 0.3675, 0, 0.8583], ["O", "2a", 0.5891, 0, 0.0893], ["O", "2a", 0.7855, 0, 0.5844], ["O", "2a", 0.8737, 0, 0.1889]], "relaxed_in": "r²SCAN+U (U = 1 eV on V)", "starting_structure": "a calculated one from the Alexandria database"}, "ground_state": {"method": "r²SCAN+U", "program": "our DFT code", "energy_above_hull_meV_per_atom": 77, "magnetic_order": "ferromagnetic", "kind_of_order_is_decided_in_this_method": false}, "notes_on_the_results": {"notes": ["The remaining notes are on the crystal's structure and ground state.", "The magnetic order is undecided, since the lowest states are too close to rank with confidence.", "The gap depends on the order: in r²SCAN+U and on the same k-points, another state, with opposed spins and no net moment, has a gap that is 0.08 eV wider.", "The electrons with a U may settle in several states, and this is the lowest that a search found in this cell."]}, "run_times": {"this_property": ["Our DFT code, r²SCAN+U single point with density of states (9 atoms, 405 k-points, 2,592-point k-mesh for the density of states, spin-polarised): 79 s on 16 vCPUs (AMD EPYC)."]}}